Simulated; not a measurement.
{"formula": "ScCu6Au6", "space_group": "Immm", "property": "plasma frequency and Fermi velocity", "method": {"name": "r²SCAN", "program": "The DFT code and BoltzTraP2 26.3.1", "known_error": "In our tests on 28 metals, its plasma frequencies missed the measured ones by 13% in the median and were mostly too high, most of all in the magnets Fe and FeSn, at 1.7 and 2.6 times the measured."}, "notes": ["BoltzTraP2 interpolated the bands from 3357 irreducible k-points. The sums over the Fermi surface are at 300 K, without spin–orbit coupling. The plasma frequency is Drude's, unscreened. All electrons are taken to have one mean free path λ, which isn't calculated. Correlations that make electrons heavier are left out."], "structure": {"cell": {"a": 5.063, "b": 8.817, "c": 8.857}, "sites": [["Sc", "2a", 0, 0, 0], ["Cu", "4j", 0.5, 0, 0.2431], ["Cu", "8k", 0.25, 0.25, 0.25], ["Au", "4g", 0, 0.3359, 0], ["Au", "4h", 0, 0.3272, 0.5], ["Au", "4i", 0, 0, 0.3315]], "relaxed_in": "r²SCAN", "starting_structure": "a calculated one from the Alexandria database"}, "values": {"plasma_frequency_eV": 5.13, "rms_fermi_velocity_1e5_m_per_s": 6.67, "resistivity_times_mean_free_path_1e-16_ohm_m2": 13.3, "lowest_plasma_frequency_eV": 4.51, "highest_plasma_frequency_eV": 5.49, "resistivity_times_mean_free_path_along_best_axis_1e-16_ohm_m2": 11.8, "resistivity_times_mean_free_path_along_worst_axis_1e-16_ohm_m2": 15.8}, "ground_state": {"method": "r²SCAN", "program": "dft", "energy_above_hull_meV_per_atom": 35, "magnetic_order": "none"}, "notes_on_the_results": {"notes": ["The plasma frequency is 5.49 eV along b, 5.35 along c and 4.51 along a, with a root mean square of 5.13. On their own k-mesh, these sums have 0.34 states per eV and atom at the Fermi level.", "The resistivity times λ is 11.8 × 10⁻¹⁶ Ω m² along b, 12.9 along c and 15.8 along a, with a harmonic mean of 13.3."]}, "run_times": {"this_property": ["r²SCAN single point with band energies, 14 runs (13 atoms, 256 k-points): from 11 s (bands at 71 k-points) to 37 s (bands at 671 k-points) on 16 vCPUs, summing to 5.8 min.", "BoltzTraP2, band interpolation and Boltzmann transport, 4 runs (13 atoms): from 6 s (6 bands, 71 irreducible k-points) to 13 s (7 bands, 1,245 irreducible k-points) on 4 vCPUs (Intel Xeon), summing to 34 s.", "BoltzTraP2, band interpolation and Boltzmann transport (13 atoms, 7 bands, 3,357 irreducible k-points): 38 s on 32 vCPUs (Intel Xeon).", "Together these used 1.9 vCPU-hours."]}}